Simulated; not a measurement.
{"formula": "CaSc2Se4", "space_group": "Cmcm", "property": "electric field gradients and quadrupole couplings", "method": {"name": "r²SCAN", "program": "dft", "known_error": "In our tests on 74 crystals, 83 quadrupole couplings of various elements lay typically 10% from the measured ones, and within 25% four times in five, though small ones can be far off."}, "notes": ["The gradients are for atoms at rest. Vzz is the tensor's principal value of largest size. A coupling is the size of eQVzz/h, for the isotope's tabulated quadrupole moment Q (Stone, IAEA, INDC(NDS)-0833, 2021). A site's number counts its element's sites in the structure's order."], "caution": "The crystal's structure or ground state is in some doubt; see the notes after the results.", "values": {"sites": {"Ca": {"Vzz_1e21_V_per_m2": 2.59, "asymmetry": 0.3, "isotope": "43Ca", "quadrupole_coupling_size_MHz": 2.56, "highest_NQR_line_MHz": 0.543}, "Sc": {"Vzz_1e21_V_per_m2": -1.89, "asymmetry": 0.25, "Vzz_axis": "towards a neighbouring Se", "isotope": "45Sc", "quadrupole_coupling_size_MHz": 10.1, "highest_NQR_line_MHz": 2.14}, "Se1": {"Vzz_1e21_V_per_m2": -6.88, "asymmetry": 0.51}, "Se2": {"Vzz_1e21_V_per_m2": -5.46, "asymmetry": 0.19}, "Se3": {"Vzz_1e21_V_per_m2": -3.2, "asymmetry": 0.24}}}, "structure": {"cell": {"a": 3.895, "b": 12.786, "c": 13.386}, "sites": [["Ca", "4c", 0, 0.1127, 0.25], ["Sc", "8f", 0, 0.3657, 0.0688], ["Se", "4a", 0, 0, 0], ["Se", "4c", 0, 0.4468, 0.25], ["Se", "8f", 0, 0.2714, 0.6144]], "relaxed_in": "r²SCAN", "starting_structure": "a calculated one from the Alexandria database"}, "ground_state": {"method": "r²SCAN", "program": "dft", "energy_above_hull_meV_per_atom": 26, "magnetic_order": "none"}, "notes_on_the_results": {"notes": ["The remaining notes are on the crystal's structure and ground state.", "Another structure of this formula, one built by analogy with a form of CaSc₂S₄, in space group Pnma, lies 12 meV per atom below the crystal.", "At its size, the gap in r²SCAN is typically 20 to 40% too narrow, by our tests, and can be under half the real one."]}, "run_times": {"this_property": ["r²SCAN single point with electric field gradients (14 atoms, 180 k-points): 27 s on 4 vCPUs (AMD EPYC)."]}}